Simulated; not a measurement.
{"formula": "Ba2CuZnFe2F14", "space_group": "C2/c", "property": "orbital make-up of the electronic states", "method": {"name": "r²SCAN+U (U = 3 eV on Cu and 2.5 eV on Fe), with Löwdin's projections of the states", "program": "our DFT code", "known_error": "In our tests on eleven compounds of Cr to Ni, VASP's U, which acts on other orbitals than our DFT code's, gave the d states 1 to 9 points more of the valence edge, in one made the lowest empty state another band's, and moved the d states' centre up by up to 0.4 eV and the anion's p down by up to 0.6 in the five where those were compared, while another choice of orbitals often changes a share by 10 to 60% of itself."}, "notes": ["Our DFT code projects the states on free atoms' orbitals, made orthogonal by Löwdin's method, and our own script averages over energy, so counts and shares are approximate.", "A shell's centre is the mean energy of the middle 80% of its filled states, over all its element's atoms, and its marks are the means around their 10% and 90% points. Its count includes its share of the bonds, so a formally empty shell has one too.", "What a shell has below the lowest energy that is counted, as in the 2s bands of N, O and F, is left out, so its count can be short.", "In our tests against measurement (in arXiv:1505.05245 and arXiv:2007.11150), r²SCAN put the d states of Zn and Cd 1.6 to 3.2 eV too high.", "Energies are from the valence-band top, and states are counted down to −12 eV, or −17 for Ba 5p and Zn 3d. A shell may have gaps between its marks, so its centre is a mean and needn't be a level. Weight in a distant band can pull a mark far out, and the centre too.", "The U lowers the filled states of the shell that it acts on and raises the empty ones, so these figures depend on its size.", "The shares of the highest filled and the lowest empty state are means over any states that are degenerate with them. Those within 0.3 eV can differ, since a flatter band nearby can outweigh that state.", "The rest of the states lies in shells that aren't named, such as most elements' outer s, or in no orbital, as between the atoms. Most metals' empty p shells aren't projected on, so their neighbours' counts and shares take in part of that weight.", "The empty d shell of Ba is projected on for the shares, and not for the counts.", "The d shell of Ba is wide enough to take in part of the neighbours' states, so its weight in the filled states can be too high.", "These states are calculated without spin–orbit coupling, which would split Ba 5p.", "The remaining notes are on the crystal's structure and ground state.", "In our tests on five chlorides and bromides, the gap in r²SCAN with a U was up to 1.5 eV too narrow. We have tested no fluoride, whose gap may be several eV too narrow.", "r²SCAN+U can choose the wrong magnetic order, or give one to a crystal that really has none.", "Where Cu is beyond divalent, the gap and the moments can be false: r²SCAN with a U gave both to LaCuO₃, whose films are paramagnetic metals (Wang et al., arXiv:2504.07369, 2025)."], "caution": "The crystal's structure or ground state is in some doubt; see the notes after the results.", "values": {"filled_shells": {"Ba 5p": {"electrons_per_atom": 6.0, "centre_eV": -9.43, "lower_mark_eV": -9.6, "upper_mark_eV": -8.2}, "Cu 3d": {"electrons_per_atom": 9.1, "centre_eV": -2.57, "lower_mark_eV": -5.0, "upper_mark_eV": -0.6}, "Zn 3d": {"electrons_per_atom": 10.0, "centre_eV": -3.67, "lower_mark_eV": -4.7, "upper_mark_eV": -1.8}, "Fe 3d": {"electrons_per_atom": 5.5, "centre_eV": -5.54, "lower_mark_eV": -6.7, "upper_mark_eV": -1.7}, "F 2p": {"electrons_per_atom": 5.7, "centre_eV": -2.67, "lower_mark_eV": -4.8, "upper_mark_eV": -1.2}}, "shares_within_0.3_eV_of_the_valence_band_top_percent": {"Cu 3d": 51, "F 2p": 42, "Fe 3d": 4, "the rest": 2}, "shares_within_0.3_eV_of_the_conduction_band_bottom_percent": {"Fe 3d": 79, "Cu 3d": 11, "F 2p": 9, "the rest": 1}, "shares_of_the_highest_filled_state_percent": {"Cu 3d": 49, "F 2p": 44, "Fe 3d": 5, "the rest": 2}, "shares_of_the_lowest_empty_state_percent": {"Cu 3d": 78, "F 2p": 17, "Ba 5d": 1, "the rest": 3}, "other_spins_edge_below_the_valence_band_top_eV": 0.6, "other_spins_edge_above_the_conduction_band_bottom_eV": 0.11, "top_and_bottom_have_opposite_spins": false}, "structure": {"cell": {"a": 13.966, "b": 5.196, "c": 14.472, "beta": 91.09}, "sites": [["Ba", "8f", 0.1873, 0.4325, 0.1196], ["Cu", "4a", 0, 0, 0], ["Zn", "4e", 0, 0.9464, 0.25], ["Fe", "8f", 0.1172, 0.4858, 0.3728], ["F", "8f", 0.0061, 0.3838, 0.6637], ["F", "8f", 0.0494, 0.0709, 0.1215], ["F", "8f", 0.0763, 0.3116, 0.4854], ["F", "8f", 0.1108, 0.192, 0.2899], ["F", "8f", 0.1343, 0.2105, 0.953], ["F", "8f", 0.1714, 0.3069, 0.7752], ["F", "8f", 0.2536, 0.0918, 0.589]], "relaxed_in": "r²SCAN+U (U = 3 eV on Cu and 2.5 eV on Fe)", "starting_structure": "a calculated one from the Materials Project"}, "ground_state": {"method": "r²SCAN+U", "program": "our DFT code", "energy_above_hull_meV_per_atom": 18, "magnetic_order": "ferrimagnetic", "kind_of_order_is_decided_in_this_method": false}, "notes_on_the_results": {"notes": ["The highest energy at which Ba 5p holds most of the states is −9.27 eV, and the next band begins 2.45 eV above that.", "The remaining notes are on the crystal's structure and ground state.", "The magnetic order is undecided, since the lowest states are too close to rank with confidence.", "The electrons with a U may settle in several states, and this is the lowest that a search found in this cell."]}, "run_times": {"this_property": ["Our DFT code, r²SCAN+U single point with density of states, 2 runs (40 atoms, 75 k-points, 576-point k-mesh for the density of states, spin-polarised): 7.0 min each on 16 vCPUs (AMD EPYC).", "Of these, the runs added for the analysis of the shells (methods run: r²SCAN+U) used 1.9 vCPU-hours.", "Of these, the runs added for the analysis of the band edges (methods run: r²SCAN+U) used 1.9 vCPU-hours.", "A calculation may also rest on runs that weren't added for it."]}}